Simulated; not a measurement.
{"formula": "Se", "space_group": "Cc", "property": "refractive index and optical absorption", "method": {"name": "r²SCAN+rVV10 by independent particles, moved to HSE06's gap, without excitons, local fields, phonons or spin–orbit coupling", "program": "dft", "known_error": "In our tests on 54 crystals with direct gaps over 1.2 eV, it missed the refractive index measured below the gap by 3% on average, while Abbe numbers were about a quarter too high, and absorption near the edge was often only half the measured."}, "notes": ["Local fields would lower the index and the absorption most for light polarised perpendicular to its chains.", "The onsets share the error of HSE06's gap. In our tests on 150 semiconductors to which it gave 1 to 4 eV, HSE06 missed the measured gap by 0.3 eV on average, and was up to about 1 eV too narrow in ionic ones.", "Coordinates of k are in the reciprocal axes of the conventional cell.", "The remaining notes are on the crystal's structure and ground state.", "The gap in r²SCAN+rVV10 is typically 20 to 30% too narrow, by our tests."], "caution": "Some of these results are doubtful; see the notes after them.", "structure": {"cell": {"a": 8.523, "b": 14.423, "c": 6.378, "beta": 117.86}, "sites": [["Se", "4a", 0, 0.0382, 0], ["Se", "4a", 0.1566, 0.3509, 0.5847], ["Se", "4a", 0.1597, 0.0768, 0.393], ["Se", "4a", 0.2863, 0.3065, 0.984], ["Se", "4a", 0.3543, 0.1493, -0.007]], "relaxed_in": "r²SCAN+rVV10", "starting_structure": "a calculated one from the Open Quantum Materials Database"}, "values": {"refractive_index_at_long_wavelengths": 2.49, "electronic_permittivity": 6.18, "refractive_index_at_589_nm": 2.88, "refractive_index_at_589_nm_by_polarisation": {"along b": 2.64, "at 12° from a": 2.81, "at 15° from c": 3.18}, "birefringence_at_long_wavelengths": 0.287, "birefringence_at_589_nm": 0.541, "abbe_number": null, "onset_of_direct_absorption_at_1_per_μm_eV": 2.4, "onset_above_band_gap_eV": 0.24, "onset_of_direct_absorption_at_10_per_μm_eV": 2.48, "direct_absorption_at_589_nm_per_μm": 0, "efficiency_of_an_ideal_solar_cell_0.5_μm_thick_by_direct_absorption_percent": 12.8}, "measured": ["Measured on Se (amorphous): electronic permittivity 5.95 (square of refractive index).", "Measured on Se (amorphous): electronic permittivity 6.6 (298 K).", "Measured on Se (amorphous, glassy): refractive index 2.88 (at 398.1 nm).", "Measured on Se (P3121): refractive index 3 (at 589 nm, in the basal plane, 298 K).", "Measured on Se (amorphous): refractive index 2.4 (constant over 2-10 um wavelength).", "Measured on Se (trigonal, P3121): refractive index 3 (single crystal, at 589 nm, in the basal plane).", "Measured on Se (red amorphous): refractive index 2.92.", "Measured on Se (trigonal, P3121): size of the birefringence 1.04."], "ground_state": {"method": "r²SCAN+rVV10", "program": "dft", "energy_above_hull_meV_per_atom": 102, "magnetic_order": "none"}, "notes_on_the_results": {"notes": ["Every transition is moved up by 0.64 eV, which makes the least direct gap 2.40 eV, as in HSE06. The band gap in HSE06 is 2.16 eV, and without phonons nothing is absorbed between the two.", "The transition across r²SCAN+rVV10's least direct gap, at a point near k = (0, 0.53, 0), is weak: its Kane energy 2|p|²/m is 0.47 eV, as a mean over polarisations. The first transition at that point whose mean Kane energy is 1 eV or more lies 0.77 eV higher. But absorption is strong just above that gap, so the transition across the least direct gap doesn't describe the edge.", "The polarisations' onsets lie close together: their spread, from where one reaches 1 per μm to where all do, is 0.06 eV.", "Up to 9 eV, the mean ε₂, smoothed by 0.1 eV, has peaks of 6.5 at 3.2 eV, 7.6 at 4.5 eV and 5.9 at 7.9 eV.", "The mean index rises by 0.6225 from 656 to 486 nm, for an Abbe number of 3.0, which doesn't count, since the crystal absorbs at or near those wavelengths.", "Sunlight (AM1.5G) offers 11.4 mA/cm² above the band gap of 2.16 eV, of which a film 500 nm thick on a mirror, with no reflection at its front, absorbs 7.5 by direct transitions. With only the radiative loss of a perfect absorber with that gap, a film's efficiency would be 12.8%.", "Spin–orbit coupling, which is left out, narrows the band gap by 0.07 eV, and may move the onsets by as much.", "The remaining notes are on the crystal's structure and ground state.", "Another structure of this formula, a measured one (COD 9008579) in space group P3_221, lies 102 meV per atom below the crystal."]}, "run_times": {"this_property": ["HSE06 single point with band energies (10 atoms, 36 k-points, bands at 9 k-points): 37 s on 16 vCPUs (AMD EPYC).", "r²SCAN+rVV10 single point with independent-particle optics (10 atoms, 48 k-points, 140 bands, k·p interpolation between the k-points): 75 s on 4 vCPUs (AMD EPYC).", "r²SCAN+rVV10 single point with independent-particle optics (10 atoms, 48 k-points, 1 k-point for the optics, 21 empty bands): 71 s on 4 vCPUs (AMD EPYC).", "Together these used 20 vCPU-minutes."]}}